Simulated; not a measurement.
{"formula": "C7H7BrSe", "space_group": "Pna2_1", "property": "orbital make-up of the electronic states", "method": {"name": "r²SCAN+rVV10, with Löwdin's projections of the states", "program": "our DFT code", "known_error": "In our tests on 61 crystals, our DFT code and VASP agreed within 0.05 eV on a centre and 1 point on a share nine times in ten, but another choice of orbitals often changes a share by 10 to 60% of itself, and typically moves a centre by 0.1 eV, or by 0.3 for an early metal's d and 0.7 for a metal's p."}, "notes": ["Our DFT code projects the states on free atoms' orbitals, made orthogonal by Löwdin's method, and our own script averages over energy, so counts and shares are approximate.", "A shell's centre is the mean energy of the middle 80% of its filled states, over all its element's atoms, and its marks are the means around their 10% and 90% points. Its count includes its share of the bonds, so a formally empty shell has one too.", "Energies are from the valence-band top, and states are counted down to −12 eV, or −17 for C 2p, Se 4p and Br 4p. A shell may have gaps between its marks, so its centre is a mean and needn't be a level. Weight in a distant band can pull a mark far out, and the centre too.", "The shares of the highest filled and the lowest empty state are means over any states that are degenerate with them. Those within 0.3 eV can differ, since a flatter band nearby can outweigh that state.", "The rest of the states lies in shells that aren't named, such as most elements' outer s, or in no orbital, as between the atoms.", "These states are calculated without spin–orbit coupling, which would split Br 4p and Se 4p.", "The remaining notes are on the crystal's structure and ground state.", "In a crystal of molecules, the gap in r²SCAN+rVV10 was typically 35 to 45% narrower than by G₀W₀ in our tests."], "values": {"filled_shells": {"C 2p": {"electrons_per_atom": 3.1, "centre_eV": null, "lower_mark_eV": null, "upper_mark_eV": -2.0}, "H 1s": {"electrons_per_atom": 0.7, "centre_eV": -6.34, "lower_mark_eV": -11.0, "upper_mark_eV": -3.7}, "Se 4p": {"electrons_per_atom": 4.0, "centre_eV": -2.62, "lower_mark_eV": -7.4, "upper_mark_eV": -0.1}, "Br 4p": {"electrons_per_atom": 5.1, "centre_eV": -3.05, "lower_mark_eV": -6.3, "upper_mark_eV": -1.7}}, "shares_within_0.3_eV_of_the_valence_band_top_percent": {"Se 4p": 63, "C 2p": 28, "Br 4p": 5, "H 1s": 3, "the rest": 1}, "shares_within_0.3_eV_of_the_conduction_band_bottom_percent": {"C 2p": 85, "Se 4p": 2, "Br 4p": 2, "H 1s": 1, "the rest": 10}, "shares_of_the_highest_filled_state_percent": {"Se 4p": 63, "C 2p": 29, "Br 4p": 5, "H 1s": 2, "the rest": 1}, "shares_of_the_lowest_empty_state_percent": {"C 2p": 81, "Se 4p": 4, "Br 4p": 3, "H 1s": 1, "the rest": 10}}, "structure": {"cell": {"a": 5.754, "b": 6.952, "c": 18.638}, "sites": [["C", "4a", 0.0321, 0.063, 0], ["C", "4a", 0.0634, 0.9159, 0.432], ["C", "4a", 0.057, 0.0218, 0.8712], ["C", "4a", 0.1281, 0.4155, 0.447], ["C", "4a", 0.1518, 0.9593, 0.7184], ["C", "4a", 0.2247, 0.4372, 0.379], ["C", "4a", 0.25, 0.9792, 0.0066], ["H", "4a", 0.041, 0.6506, 0.953], ["H", "4a", 0.0625, 0.8865, 0.5466], ["H", "4a", 0.0909, 0.9875, 0.6642], ["H", "4a", 0.1269, 0.3861, 0.3332], ["H", "4a", 0.1764, 0.8055, 0.7267], ["H", "4a", 0.1887, 0.5393, 0.2285], ["H", "4a", 0.2326, 0.849, 0.4266], ["Se", "4a", 0.0909, 0.9412, 0.2807], ["Br", "4a", 0.1094, 0.4545, 0.5986]], "relaxed_in": "r²SCAN+rVV10", "starting_structure": "a measured one from the Crystallography Open Database"}, "ground_state": {"method": "r²SCAN+rVV10", "program": "our DFT code", "energy_above_hull_meV_per_atom": 165, "magnetic_order": "none"}, "notes_on_the_results": {"notes": ["Part of C 2p lies far down, among the s bands, which pull its lower mark down to −12.0 eV, and can pull its centre too, which comes out at −5.77 eV, so neither is given as a value."]}, "run_times": {"this_property": ["Our DFT code, r²SCAN+rVV10 single point with density of states (64 atoms, 60 k-points, 240-point k-mesh for the density of states): 2.0 min on 16 vCPUs (AMD EPYC)."]}}